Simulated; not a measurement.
{"formula": "Na4In3AlS8", "space_group": "R-3m", "property": "effective masses", "method": {"name": "r²SCAN without spin–orbit coupling or phonons, as the bare bands' conductivity masses, averaged over each edge's carriers at 300 K", "program": "The DFT code and BoltzTraP2 26.3.1", "known_error": "In our tests against HSE06 with spin–orbit coupling, r²SCAN's mean masses were 8% off for the electrons of 12 semiconductors and 13% off for the holes of nine, which were mostly too light."}, "notes": ["A carrier's mass is the harmonic mean over directions.", "The distance to the next band is the least at one k-point, among the states within 0.1 eV of the edge.", "The calculated cell is nearly 4 copies of a smaller one. That folds the bands, so the next band can be the same one, brought from another wavevector.", "The remaining notes are on the crystal's structure and ground state.", "The gap in r²SCAN is typically 20 to 30% too narrow, by our tests."], "values": {"electron_mass_mₑ": 0.43, "electron_masses_by_direction_mₑ": {"in the ab plane": 0.35, "along c": 0.77}, "electron_density_of_states_mass_mₑ": 0.72, "effective_density_of_conduction_states_at_300_K_per_cm3": 1.5e+19, "distance_to_the_next_conduction_band_eV": 0.0, "hole_mass_mₑ": 0.91, "hole_masses_by_direction_mₑ": {"in the ab plane": 0.62, "along c": 12}, "hole_density_of_states_mass_mₑ": 6.3, "effective_density_of_valence_states_at_300_K_per_cm3": 3.9e+20, "distance_to_the_next_valence_band_eV": 0.07}, "structure": {"cell": {"a": 7.523, "c": 19.838}, "sites": [["Na", "3a", 0, 0, 0], ["Na", "9e", 0.5, 0, 0], ["In", "9d", 0.5, 0, 0.5], ["Al", "3b", 0, 0, 0.5], ["S", "6c", 0, 0, 0.2403], ["S", "18h", 0.1583, 0.8417, 0.5711]], "relaxed_in": "r²SCAN", "starting_structure": "a calculated one from the Alexandria database"}, "ground_state": {"method": "r²SCAN", "program": "dft", "energy_above_hull_meV_per_atom": 26, "magnetic_order": "none"}, "notes_on_the_results": {"notes": ["Two bands meet at the conduction bottom, to within 5 meV."]}, "run_times": {"this_property": ["r²SCAN single point with band energies, 2 runs (16 atoms, 3×3×3 k-mesh): 6 s (bands at 1 k-point) and 12 s (bands at 28 k-points) on 4 vCPUs (Intel Xeon).", "r²SCAN single point with band energies, 5 runs (16 atoms, 3×3×3 k-mesh): from 8 s (bands at 180 k-points) to 33 s (bands at 255 k-points) on 16 vCPUs (Intel Xeon), summing to 81 s.", "BoltzTraP2, band interpolation and Boltzmann transport (16 atoms, 11 bands, 510 irreducible k-points): 16 s on 4 vCPUs (Intel Xeon).", "Together these used 24 vCPU-minutes."]}}